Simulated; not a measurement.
{"formula": "BaCaSiS4", "space_group": "P2_1/m", "property": "effective masses", "method": {"name": "r²SCAN+rVV10 without spin–orbit coupling or phonons, as the bare bands' conductivity masses, averaged over each edge's carriers at 300 K", "program": "The DFT code and BoltzTraP2 26.3.1", "known_error": "In our tests against HSE06 with spin–orbit coupling, r²SCAN's mean masses were 8% off for the electrons of 12 semiconductors and 13% off for the holes of nine, which were mostly too light."}, "notes": ["A carrier's mass is the harmonic mean over directions.", "The distance to the next band is the least at one k-point, among the states within 0.1 eV of the edge.", "Coordinates of k are in the reciprocal axes of the conventional cell.", "The remaining notes are on the crystal's structure and ground state.", "The gap in r²SCAN+rVV10 is typically 20 to 30% too narrow, by our tests."], "structure": {"cell": {"a": 6.485, "b": 6.642, "c": 8.358, "beta": 108.11}, "sites": [["Ba", "2e", 0.2291, 0.25, 0.43], ["Ca", "2e", 0.2722, 0.25, 0.9484], ["Si", "2e", 0.7169, 0.25, 0.8149], ["S", "2e", 0.9057, 0.25, 0.6468], ["S", "2e", 0.909, 0.25, 0.0683], ["S", "4f", 0.4973, 0.5001, 0.2345]], "relaxed_in": "r²SCAN+rVV10", "starting_structure": "a calculated one from the Alexandria database"}, "values": {"electron_mass_mₑ": 0.78, "electron_masses_by_direction_mₑ": {"at 9° from c": 0.49, "at 9° from the normal to the bc plane": 1.1, "along b": 1.1}, "electron_density_of_states_mass_mₑ": 0.86, "effective_density_of_conduction_states_at_300_K_per_cm3": 2e+19, "conduction_bottom_at": "zone-boundary point k = (0.5, 0, 0)", "distance_to_the_next_conduction_band_eV": 0.75, "hole_mass_mₑ": 1.2, "hole_masses_by_direction_mₑ": {"along b": 0.51, "at 5° from [101]": 2.9, "at 10° from [10−1]": 7.7}, "hole_density_of_states_mass_mₑ": 1.8, "effective_density_of_valence_states_at_300_K_per_cm3": 6.1e+19, "valence_top_at": "Γ", "distance_to_the_next_valence_band_eV": 0.14}, "ground_state": {"method": "r²SCAN+rVV10", "program": "dft", "energy_above_hull_meV_per_atom": 0, "magnetic_order": "none"}, "run_times": {"this_property": ["r²SCAN+rVV10 single point with band energies, 6 runs (14 atoms, 30 k-points): from 10 s (bands at 68 k-points) to 27 s (bands at 260 k-points) on 16 vCPUs (AMD EPYC), summing to 1.8 min.", "BoltzTraP2, band interpolation and Boltzmann transport (14 atoms, 6 bands, 596 irreducible k-points): 19 s on 4 vCPUs (AMD EPYC).", "Together these used 30 vCPU-minutes."]}}